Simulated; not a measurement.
{"title": "H₂O breaking the Ge–Ge chain bond of (*Ge)(*GeF)GeF₂, on Ge(110), with one F on each top Ge atom (after 1 F₂)", "sort": "cleavage of a chain bond", "process": "chemical etching, by neutral molecules or atoms in a vacuum, with no ions, light or solvent", "equation": "(*Ge)(*GeF)GeF₂ + H₂O(g) → (*Ge)GeF₂(OH) + *GeHF", "notation": "A star marks an atom that is bound to the rest of the solid, a dot a dangling bond, and (g) one molecule or atom in the gas.", "surface": "Ge(110), with one F on each top Ge atom. It was made from the H-ended face, with F in place of each H. The surface had already been through (*Ge)(*GeF)₂GeF + F₂(g) → (*Ge)(*GeF)GeF₂ + *GeF₂. Each earlier step gave the lowest such product that a search found, whatever its barrier.", "molecules": ["H₂O, water"], "series": [{"series": "A molecule breaks one of a surface atom's bonds (the proton's relay: none; the surface: Ge(110), with one F on each top Ge atom; the site: 1; the bond: to *GeF (a chain bond); the atom's end groups: F₂; the atom's bonds to the solid: 2; the earlier steps: 1 × F₂)", "what_changes": "the etchant", "here": "H₂O"}, {"series": "A molecule breaks one of a surface atom's bonds (the etchant: H₂O; the proton's relay: none; the atom's end groups: F₂; the atom's bonds to the solid: 2; the earlier steps: 1 × F₂; the kind of bond: one to the solid)", "what_changes": "the surface and its site", "here": "Ge(110), with one F on each top Ge atom; site 1; (*Ge)(*GeF)GeF₂; bond to *GeF (a chain bond)"}, {"series": "A molecule breaks one of a surface atom's bonds (the etchant: H₂O; the proton's relay: none; the surface: Ge(110), with one F on each top Ge atom; the site: 1; the atom's end groups at first: F; the kind of bond: one to the solid; the earlier steps' gas: F₂)", "what_changes": "the number of earlier steps on that atom", "here": "1, (*Ge)(*GeF)GeF₂, bond to *GeF (a chain bond)"}], "method": {"slab": "The slab was cut from the bulk crystal, with 5 atomic layers and an H-capped back. The lowest layer and its H are held. For this record DFT relaxed all but the 24 held atoms of the slab's 86 (Ge₆₀H₁₂F₁₄), in a periodic cell of 12.00 by 11.31 Å at 90° (1.36 nm²) that is 27.5 Å high. The cell's sides and the held atoms' places were set beforehand, with our DFT code, another plane-wave PAW code.", "dft": "Plane-wave PAW DFT in VASP 6.6.1, with a cutoff of 500 eV, a 2×2 mesh of k-points shifted from Γ by 0.5 and 0.5 of a step, Gaussian smearing of 0.01 eV and a dipole correction. Each gas is one molecule in a box, at the same cutoff. The PAW datasets are VASP's F_GW_new, Ge_GW, Ge_d, H_GW and O_GW_new, whose projectors are applied in real space on slabs. Of an element's two, the one with the d shell as valence is for its atoms in the bonds that the search named, those that leave, those bound to N, O or F before the step, and a gas's. Structures were converged on r²SCAN+rVV10's own forces, to 0.045 eV/Å unless a doubt says otherwise, by our optimiser, in which a learned potential only chooses the next point. A few later relaxations took BFGS steps instead. Each energy is then a single point from a fresh start, with its total moment held at a whole number. Where a closed shell on a slab had orbitals that polarise easily, or a narrow gap, a start with opposed moments was tried too, and a triplet if that won, if the gap was narrow or, in r²SCAN+rVV10, if one atom had filled and empty levels close together. A molecule with a small gap was tried at other total moments. Other methods began from r²SCAN+rVV10's moments, and on a slab kept an open shell's total. The lowest state is given, and that search can miss a lower one. The values in HSE06-D3(BJ), rev-vdW-DF2 and RPBE are such single points on r²SCAN+rVV10's structures, and not those methods' own minima or saddles. RPBE has no dispersion term, so can put a state that dispersion binds, as it does a large adsorbed molecule, far too high. Short launches in RPBE start each run, seed its spins, and print the charges of r²SCAN+rVV10's orbitals, which they then hold still. Their energies and forces, of which VASP can warn, aren't used. HSE06's exact exchange is on VASP's coarser grid (PRECFOCK = Fast), which by an estimate puts about 1% of such cases off by 0.02 to 0.05 eV, or over 10% of a small value.", "search": "Paths were searched with the potential PET-MAD (PET-MAD-S 1.6, learned from r²SCAN without spin), with D3(BJ) added. From 1 choice of reacting atoms it relaxed 99 poses with the bonds half made, tried to climb from 5 of them to saddles, and drove the bonds from 10 other starts, and found 6 paths, repeats included. 2 of the lowest paths were then tried in DFT. The record gives one that runs downhill from the gas if there is one, and otherwise the lowest, preferring those without side reactions. Each saddle has a negative curvature in DFT, and was followed down on both sides. A lower path, or another reaction altogether, may exist. Any barrier between the gas and the path's start wasn't searched for in DFT. Beside those counts, a second search from 27 new starts, with another learned potential, offered DFT no further path. The lowest product was also sought by a second search, from new starts.", "clusters": "A value “on a cluster” is the slab's in HSE06-D3(BJ), plus the named method's less HSE06-D3(BJ)'s on H14F4Ge6O, which is cut from each structure around the reacting atoms, with H on its 12 cut bonds. A gas is its own cluster. Those runs are PySCF's, all-electron and scalar-relativistic (X2C), with density fitting and no counterpoise correction. The functionals are in x2c-TZVPPall with added diffuse functions, and the VV10 and rVV10 terms are evaluated on densities that were converged without them. Whatever the cluster leaves out, such as most of a molecule's binding by dispersion, stays the hybrid's. As a test of the cut, the change from r²SCAN+rVV10 to HSE06-D3(BJ) in the barrier differs by 0.12 eV between cluster and slab, or 12% of that value. In six steps of deposition, ωB97M-V's values on a cluster lay a mean 0.07 eV (6%) from its values on the whole slab in our DFT code, mostly binding more, and 0.19 eV (25%) for one adsorption.", "zero_point_terms": "They are harmonic, from the vibrations of 11 atoms at and around the reacting bonds, with all the others held. DFT's are from central differences of 0.03 Å, which soften the turning of an X–H, so that a free H₂'s or HF's reads up to about 200i cm⁻¹. "}, "known_errors": ["Where 17 saddles from the same search were set against experiments, mostly for small molecules on silicon and metals, r²SCAN+rVV10's energy from the gas was off by 0.38 eV on average (70% of their mean size), and too low in 16. Against seven measured activation energies of eliminations from silanes, halodisilanes and germanes in the gas, r²SCAN+rVV10 with zero-point terms was off by 0.18 eV on average (8%), and missed our mark on the changes between like reactions (0.28 eV off, or about 100% of their mean size). On those molecules ωB97M-V (7%) and CCSD(T) (5%) met our marks. The highest step of one atom's removal didn't predict the measured activation energies of eight whole etches of Si and SiO₂, and missed our mark. Three of those, all by halogens or their atoms, had a stage for which no path to a stable product was found, and the other five were off by 0.8 eV on average (about 80%). These checks, and any counts of repeated searches, are from calculations in our DFT code, another code. The quickest 26 of 28 steps that were searched afresh in both codes had the same sort of outcome, though in one a search found only a part of the path. Their r²SCAN+rVV10 barriers and other energies differed by a mean 0.018 eV (under 2%), and by at most 0.05 eV but for two reaction energies (0.13 and 0.28 eV), whose searches probably found different products. The other 2 weren't compared.", "In a random 44 steps with a whole barrier, a harder search from another seed moved that by a mean 0.04 eV (3%), and lowered no highest saddle by over 0.05 eV, but in two it found only a barrier 0.3 or 0.5 eV (5 or 48%) higher. Of eight with a partial or stray path, it lowered one by 1.05 eV (75% of those barriers' mean). Of 11 with no barrier, it gave a saddle in one. ", "Energies are electronic ones, extrapolated to no smearing, with no zero-point, thermal or entropy terms and no spin–orbit coupling. They hold for this slab and coverage, and the slab's size wasn't varied for this case.", "A surface that earlier steps prepared may not be in its lowest form. ", "An earlier step can leave the site far uphill, by up to 4 eV on diamond and SiC and about 1 eV on H-ended (110) faces of Si and Ge. The next step can relieve that strain, which may then be half or more of its reaction energy."], "reacting_bonds": {"mechanism_searched": "The reacting Ge atom gains OH, and the Ge atom from which it parts gains H.", "site_and_mechanism": "directly", "bonds_to_form": ["Ge49–O87", "Ge57–H88"], "bonds_to_break": ["O87–H88", "Ge49–Ge57"]}, "outcome": "One saddle was found on the path.", "values": [{"quantity": "barrier", "definition": "The energy of the saddle less that of the adsorbed complex. The path itself starts 0.08 eV above the latter, and no barrier between those two was calculated.", "eV": {"r²SCAN+rVV10": 0.99, "HSE06-D3(BJ)": 1.14, "rev-vdW-DF2": 0.98, "RPBE": 1.39, "ωB97M-V on a cluster": 1.16}, "agreement": "The slab's 3 methods with dispersion span 0.16 eV, or 16% of r²SCAN+rVV10's value.", "zero_point_term_to_add_eV": {"r²SCAN+rVV10": -0.15}}, {"quantity": "saddle's energy from the gas", "definition": "The energy of the saddle less that of the reactants apart. It's negative where the saddle lies below the gas's level.", "eV": {"r²SCAN+rVV10": 0.2, "HSE06-D3(BJ)": 0.52, "rev-vdW-DF2": 0.3, "RPBE": 1.17, "ωB97M-V on a cluster": 0.48}, "agreement": "The slab's 3 methods with dispersion agree on the sign, and span 0.32 eV, or 160% of r²SCAN+rVV10's value. RPBE, without dispersion, has the same sign as r²SCAN+rVV10.", "zero_point_term_to_add_eV": {"r²SCAN+rVV10": -0.04}}, {"quantity": "reverse barrier", "definition": "The energy of the saddle less that of the path's end.", "eV": {"r²SCAN+rVV10": 0.76, "HSE06-D3(BJ)": 0.83, "rev-vdW-DF2": 0.61, "RPBE": 0.63, "ωB97M-V on a cluster": 1.02}, "agreement": "The slab's 3 methods with dispersion span 0.22 eV, or 29% of r²SCAN+rVV10's value.", "zero_point_term_to_add_eV": {"r²SCAN+rVV10": -0.07}}, {"quantity": "adsorption energy", "definition": "The energy of the adsorbed complex less that of the reactants apart. It's negative where the gas binds, before it reacts. Only places near the reacting sites were searched.", "eV": {"r²SCAN+rVV10": -0.79, "HSE06-D3(BJ)": -0.63, "rev-vdW-DF2": -0.68, "RPBE": -0.22, "ωB97M-V on a cluster": -0.67}, "agreement": "The slab's 3 methods with dispersion agree on the sign, and span 0.16 eV, or 20% of r²SCAN+rVV10's value. RPBE, without dispersion, has the same sign as r²SCAN+rVV10.", "zero_point_term_to_add_eV": {"r²SCAN+rVV10": 0.12}}, {"quantity": "reaction energy", "definition": "The energy of the path's end less that of the reactants apart. It's negative where the step releases energy. The product is the minimum in which this path ends, and may not be the lowest.", "eV": {"r²SCAN+rVV10": -0.56, "HSE06-D3(BJ)": -0.31, "rev-vdW-DF2": -0.31, "RPBE": 0.54, "ωB97M-V on a cluster": -0.53}, "agreement": "The slab's 3 methods with dispersion agree on the sign, and span 0.25 eV, or 45% of r²SCAN+rVV10's value. RPBE, without dispersion, has the opposite sign to r²SCAN+rVV10.", "zero_point_term_to_add_eV": {"r²SCAN+rVV10": 0.03}}, {"quantity": "reaction energy to the lowest product found", "definition": "The same equation's energy, to the lowest product found, which was built from another form of it by exchanging the places of unlike groups on one or two atoms, and relaxed by DFT. No path to that product was calculated. This case's series take this value. Its route or site: directly. In it Ge49 is bonded to F73, O87, F85, F86 and Ge45; Ge57 is bonded to H88, F81, Ge51 and Ge40; O87 is bonded to H89 and Ge49; H88 is bonded to Ge57.", "eV": {"r²SCAN+rVV10": -0.64, "HSE06-D3(BJ)": -0.39, "rev-vdW-DF2": -0.37, "RPBE": 0.49}, "agreement": "The slab's 3 methods with dispersion agree on the sign, and span 0.27 eV, or 42% of r²SCAN+rVV10's value. RPBE, without dispersion, has the opposite sign to r²SCAN+rVV10."}], "rate_constants": {"about": "log₁₀ of rates in s⁻¹ over one saddle at one site, by harmonic transition-state theory. Each takes its method's energies, and r²SCAN+rVV10's quantum vibrations of the atoms that the zero-point terms cover, with those under 50 cm⁻¹ raised to that. The spread is that of the methods with dispersion. It isn't the whole error, since tunnelling, other paths, anharmonic motion and the other atoms' entropy are left out. None is given where a barrier is too low for the theory, or from a molecule that the method binds by under 3kT. They haven't been checked against measurements, and aren't rates of growth or etching.", "tables": [{"of": "From the gas over the saddle. It's for a free site and an ideal gas at 1 Torr, and holds while adsorbed molecules mostly desorb again. None is given where they would mostly fill the site.", "rates": [{"celsius": 25, "log10_per_second": {"r²SCAN+rVV10": null, "HSE06-D3(BJ)": -6.2, "rev-vdW-DF2": -2.5, "RPBE": -17.3, "ωB97M-V on a cluster": -5.6}}, {"celsius": 250, "log10_per_second": {"r²SCAN+rVV10": 0.1, "HSE06-D3(BJ)": -3.0, "rev-vdW-DF2": -0.9, "RPBE": -9.3, "ωB97M-V on a cluster": -2.7}, "spread_in_decades": 3.1}, {"celsius": 600, "log10_per_second": {"r²SCAN+rVV10": 0.7, "HSE06-D3(BJ)": -1.2, "rev-vdW-DF2": 0.1, "RPBE": -4.9, "ωB97M-V on a cluster": -1.0}, "spread_in_decades": 1.9}]}, {"of": "From the adsorbed complex over the saddle. The molecule can desorb instead, so this doesn't rank gases by how readily they react.", "rates": [{"celsius": 25, "log10_per_second": {"r²SCAN+rVV10": -2.0, "HSE06-D3(BJ)": -4.6, "rev-vdW-DF2": -1.8, "RPBE": -8.7, "ωB97M-V on a cluster": -4.8}, "spread_in_decades": 3.0}, {"celsius": 250, "log10_per_second": {"r²SCAN+rVV10": 4.0, "HSE06-D3(BJ)": 2.5, "rev-vdW-DF2": 4.1, "RPBE": null, "ωB97M-V on a cluster": 2.4}, "spread_in_decades": 1.7}, {"celsius": 600, "log10_per_second": {"r²SCAN+rVV10": 7.2, "HSE06-D3(BJ)": 6.3, "rev-vdW-DF2": 7.3, "RPBE": null, "ωB97M-V on a cluster": 6.3}, "spread_in_decades": 1.0}]}, {"of": "Backwards from the path's end over the saddle.", "rates": [{"celsius": 25, "log10_per_second": {"r²SCAN+rVV10": 1.1, "HSE06-D3(BJ)": -0.1, "rev-vdW-DF2": 3.6, "RPBE": 3.2, "ωB97M-V on a cluster": -3.3}, "spread_in_decades": 6.9}, {"celsius": 250, "log10_per_second": {"r²SCAN+rVV10": 6.2, "HSE06-D3(BJ)": 5.5, "rev-vdW-DF2": 7.6, "RPBE": 7.4, "ωB97M-V on a cluster": 3.7}, "spread_in_decades": 3.9}, {"celsius": 600, "log10_per_second": {"r²SCAN+rVV10": 8.9, "HSE06-D3(BJ)": 8.5, "rev-vdW-DF2": 9.8, "RPBE": 9.7, "ωB97M-V on a cluster": 7.4}, "spread_in_decades": 2.4}]}]}, "states": {"about": "All of these are r²SCAN+rVV10's, unless a key names another method. An atom's number is its place in the cell, and a bonded neighbour is any atom within about 1.3 times the sum of the covalent radii, which at a saddle can be a mere contact. Energies count from the surface before the step, with any arriving gas far away. An imaginary wavenumber is from DFT's curvature along a direction that the optimiser's model gave, so its size is roughly a lower limit. Stiff vibrations are the harmonic ones above 1300 cm⁻¹, of the atoms around the reacting bonds alone. A slab's gap and edges are those of the whole thin slab at its k-points, surface states and underside included, so they aren't the material's own. Those points omit Γ, so they can overstate even the slab's gap, and serve only to compare states. Where a molecule has no bound empty level, its LUMO is a state of its box. The dipole is the whole cell's, and is positive where its positive end is on top. Bader's charges are left out where their basins were doubtful, and on a slab with covalent bonds between like atoms, where their signs can mislead. Hirshfeld's are on another scale, and are usually several times smaller. ", "in_order": [{"state": "the surface before the step", "is": "a minimum", "lengths_Å": {"Ge49–Ge57": 2.45}, "bonded_neighbours_Å": {"Ge49": "F73 1.74, F85 1.75, Ge45 2.43, Ge57 2.45", "Ge57": "F81 1.73, Ge51 2.45, Ge49 2.45, Ge40 2.46"}, "hirshfeld_charges_e": {"Ge49": 0.35, "Ge57": 0.23}, "gap_eV": {"r²SCAN+rVV10": 2.0, "HSE06-D3(BJ)": 2.37}, "band_edges_from_the_vacuum_eV": {"r²SCAN+rVV10": {"highest_filled": -7.65, "lowest_empty": -5.65}, "HSE06-D3(BJ)": {"highest_filled": -7.92, "lowest_empty": -5.55}}, "dipole_e_Å": -2.03}, {"state": "the arriving gas", "is": "a molecule of H₂O", "lengths_Å": {"O87–H88": 0.96}, "stiff_vibrations_per_cm": [1629, 3778, 3882], "bonded_neighbours_Å": {"O87": "H88 0.96, H89 0.96", "H88": "O87 0.96"}, "hirshfeld_charges_e": {"O87": -0.31, "H88": 0.15}, "homo_lumo_gap_eV": {"r²SCAN+rVV10": 7.19, "HSE06-D3(BJ)": 7.95}}, {"state": "the adsorbed complex", "is": "a minimum off the path, the lowest that was found with the gas whole, which may lie at another site", "energy_eV": -0.79, "lengths_Å": {"O87–H88": 0.97, "O87–Ge49": 2.18, "H89–F81": 2.04}, "stiff_vibrations_per_cm": [1603, 3626, 3733], "bonded_neighbours_Å": {"Ge49": "F85 1.76, F73 1.76, O87 2.18, Ge57 2.47, Ge45 2.51", "F81": "Ge57 1.76", "O87": "H88 0.97, H89 0.97, Ge49 2.18", "H88": "O87 0.97", "H89": "O87 0.97"}, "hirshfeld_charges_e": {"Ge49": 0.36, "F81": -0.2, "O87": -0.18, "H88": 0.19, "H89": 0.17}, "gap_eV": {"r²SCAN+rVV10": 1.93, "HSE06-D3(BJ)": 2.31}, "dipole_e_Å": -1.56}, {"state": "the path's start", "is": "a minimum", "energy_eV": -0.71, "lengths_Å": {"Ge49–O87": 2.12, "Ge57–H88": 2.89, "O87–H88": 0.97, "Ge49–Ge57": 2.54}}, {"state": "the saddle", "is": "a saddle", "energy_eV": 0.2, "lengths_Å": {"Ge49–O87": 1.81, "Ge57–H88": 1.72, "O87–H88": 1.31, "Ge49–Ge57": 3.76}, "angles_deg": {"H88–O87–Ge49": 109, "Ge57–Ge49–O87": 50, "O87–H88–Ge57": 151, "Ge49–Ge57–H88": 36}, "imaginary_wavenumber_per_cm": 918, "stiff_vibrations_per_cm": [3400], "bonded_neighbours_Å": {"Ge49": "F85 1.73, F73 1.76, F86 2.31, O87 1.81, Ge45 2.45", "Ge57": "H88 1.72, F81 1.77, Ge40 2.44, Ge51 2.49", "O87": "H89 0.99, Ge49 1.81", "H88": "Ge57 1.72"}, "hirshfeld_charges_e": {"Ge49": 0.47, "Ge57": 0.2, "O87": -0.18, "H88": 0.04}, "gap_eV": {"r²SCAN+rVV10": 1.89, "HSE06-D3(BJ)": 2.27}, "dipole_e_Å": -1.74}, {"state": "the path's end", "is": "a minimum", "energy_eV": -0.56, "lengths_Å": {"Ge49–O87": 1.75, "Ge57–H88": 1.51, "O87–H88": 2.6, "Ge49–Ge57": 3.79}, "stiff_vibrations_per_cm": [2188, 3587], "bonded_neighbours_Å": {"Ge49": "F85 1.74, F73 1.78, F86 2.27, O87 1.75, Ge45 2.42", "Ge57": "H88 1.51, F81 1.79, Ge51 2.43, Ge40 2.46", "O87": "H89 0.98, Ge49 1.75", "H88": "Ge57 1.51"}, "hirshfeld_charges_e": {"Ge49": 0.46, "Ge57": 0.27, "O87": -0.27, "H88": -0.01}, "gap_eV": {"r²SCAN+rVV10": 2.02, "HSE06-D3(BJ)": 2.39}, "dipole_e_Å": -1.81, "other_bonds_since_the_reactants": "Ge49–F86 formed"}]}, "structures": {"about": "Positions in Å of the reacting groups and the atoms that hold them, with the vacuum along +z. The minima and saddles are r²SCAN+rVV10's. The slab is periodic in its plane, so two bonded atoms may be printed a cell apart.", "the path's start": "Ge40 7.89 4.18 13.34; Ge45 6.09 -0.10 13.27; Ge49 6.36 0.67 15.64; Ge51 10.03 1.46 15.14; Ge57 7.91 2.65 15.33; F73 6.21 -1.13 15.96; F81 8.10 3.46 16.88; F85 4.84 1.06 16.41; F86 5.21 2.33 14.21; O87 7.36 0.40 17.49; H88 8.00 1.08 17.76; H89 7.86 -0.44 17.40", "the saddle": "Ge40 7.94 4.27 13.25; Ge45 6.07 -0.22 13.23; Ge49 5.90 0.22 15.64; Ge51 9.82 1.60 15.09; Ge57 8.05 3.30 15.49; F73 5.97 -1.46 16.19; F81 9.07 4.61 16.12; F85 4.36 0.60 16.33; F86 5.43 2.31 14.80; O87 6.97 0.97 16.90; H88 7.26 2.20 16.54; H89 7.85 0.53 16.99", "the path's end": "Ge40 7.96 4.26 13.27; Ge45 5.99 -0.18 13.19; Ge49 5.97 0.29 15.57; Ge51 9.98 1.46 15.23; Ge57 8.34 3.24 15.47; F73 5.93 -1.43 16.04; F81 9.60 4.45 15.87; F85 4.55 0.76 16.45; F86 5.62 2.44 14.91; O87 7.36 0.84 16.48; H88 7.36 3.44 16.61; H89 7.87 0.08 16.82"}, "run_times": ["search for the lowest product with the learned potential PET-MAD and D3(BJ), 2 runs (86 to 89 atoms): 151 to 346 s each on 16 vCPUs (AMD EPYC).", "relaxations with the learned potential PET-MAD and D3(BJ) (86 atoms): 200 s on 8 vCPUs (AMD EPYC).", "search for the step's paths with the learned potential PET-MAD and D3(BJ) (89 atoms): 1,979 s on 16 vCPUs (Intel Xeon).", "starts for a second search with the learned potential PET-MAD and D3(BJ) (89 atoms): 251 s on 8 vCPUs (AMD EPYC).", "searches for saddles and their ends with a learned potential, and not DFT (89 atoms): 184 s on one shared H100.", "first guesses at the step's saddles with the learned potential PET-MAD and D3(BJ) (89 atoms): 276 s on 16 vCPUs (AMD EPYC).", "relaxations with a learned potential, and not DFT (89 atoms): 26 s on one shared H100.", "checks of the proposed structures with the learned potential PET-MAD and D3(BJ) (89 atoms): 22 s on 8 vCPUs (AMD EPYC).", "single points of a molecule or a capped cluster in HSE06-D3(BJ), ωB97M-V, r²SCAN+rVV10, in a triple-zeta basis, in PySCF, 4 runs (22 to 25 atoms): 198 to 465 s each on 16 vCPUs (AMD EPYC, Intel Xeon).", "single points of a molecule or a capped cluster in HSE06-D3(BJ), ωB97M-V, r²SCAN+rVV10, in a triple-zeta basis, in PySCF (3 atoms): 12 s on 8 vCPUs (AMD EPYC)."]}